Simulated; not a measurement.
{"formula": "Bi6PuO12", "space_group": "P-1", "property": "relaxed structure and formation energy", "method": {"name": "r²SCAN+U (U = 1 eV on Pu)", "program": "dft", "known_error": "On 18 oxides and halides of Np and Pu in our tests, each left out of the fit of its elements' energies, it missed measured formation enthalpies by 0.04 eV per atom on average, but, partly against estimated enthalpies, it put some halides 0.05 to 0.27 too low."}, "notes": ["A learned potential took the relaxation's first steps, and DFT finished it. No distortion of lower symmetry was looked for, except any that an order of spins or orbitals brings, so the crystal may be unstable against one.", "The values with spin–orbit coupling rest on a further run, with no atom moved and the spins started along c. All the others leave it out. Without spin–orbit coupling, the formation energy of a compound of Pb or Bi is probably too low.", "The hull is built from a list of measured and predicted phases of these elements, in the same method. Most of those were relaxed by a learned potential and then loosely by DFT, which in a few left the potential's cell as it was.", "The energies of the metals with a U, and of O₂, F₂ and Cl₂, each have a shift that is fitted to measured formation enthalpies.", "The density takes Pu's mass number as 244.", "A label such as Bi1 counts that element's sites, in the structure's order.", "The formation energy is relative to rhombohedral Bi, Pu's fitted energy and O₂'s fitted energy.", "The moments on plutonium are the spins alone, without the orbital moment, which opposes the spin and is usually as large or larger. The real moments on plutonium, and their order, may be quite different, or they may vanish.", "Plutonium has no stable isotope, so this crystal is radioactive.", "The formation energy isn't corrected for spin–orbit coupling.", "In our tests on NpO₂ and PuO₂, the gap in r²SCAN+U was 0.9 to 1.4 eV too narrow (against the measured gaps in McCleskey et al., J. Appl. Phys. 113, 013515, 2013).", "r²SCAN+U can choose the wrong magnetic order, or give one to a crystal that really has none."], "caution": "Some of these results are doubtful; see the notes after them.", "values": {"formation_energy_eV_per_atom": -1.653, "energy_above_hull_meV_per_atom": 26, "band_gap_eV": 1.47, "gap_is_direct": false, "least_direct_gap_eV": 1.55, "density_g_per_cm3": 9.12, "volume_Å3_per_atom": 16.19, "magnetic_order": "ferromagnetic", "kind_of_order_is_decided_in_this_method": true, "net_moment_μB_per_formula_unit": 2.0, "band_gap_with_spin_orbit_eV": 1.47, "dimensions_of_bonding": 3, "is_polar": false, "nearest_neighbours_Å": {"Pu–O": 1.87, "Bi–O": 2.11}, "neighbours": {"Bi1": "7 O (3 at 2.16 to 2.26 and 4 at 2.58 to 2.99 Å)", "Bi2": "7 O (3 at 2.11 to 2.24 and 4 at 2.73 to 2.87 Å) [BiO₃ trigonal pyramid]", "Bi3": "7 O (4 at 2.11 to 2.52 and 3 at 2.86 to 3.00 Å)", "Pu": "6 O (2 at 1.87, 2 at 2.14 and 2 at 2.22 Å, the nearest two 180° apart) [PuO₆ octahedron, uneven bonds, angles 86 to 94°]", "O1": "1 Pu at 1.87 Å and 3 Bi (1 at 2.58, 1 at 2.97 and 1 at 2.99 Å)", "O2": "3 Bi (1 at 2.16, 1 at 2.61 and 1 at 2.79 Å) and 1 Pu at 2.22 Å", "O3": "4 Bi (2 at 2.11 to 2.16 and 2 at 2.69 to 2.86 Å, the nearest two 135° apart)", "O4": "3 Bi (1 at 2.11, 1 at 2.87 and 1 at 3.00 Å) and 1 Pu at 2.14 Å", "O5": "4 Bi (2 at 2.15 to 2.23 and 2 at 2.52 to 2.73 Å, the nearest two 133° apart)", "O6": "4 Bi (3 at 2.24 to 2.29 and 1 at 2.87 Å)"}, "shortest_distances_of_other_pairs_Å": {"Bi–Bi": 3.67, "Bi–Pu": 3.93}, "lowest_mixture_of_other_formulas": [{"formula": "Bi4O7", "space_group": "P-1", "share_of_atoms": 0.579, "formation_energy_eV_per_atom": -1.291, "structure_is_from": "the Materials Project"}, {"formula": "Bi2O3", "space_group": "P2_1/c", "share_of_atoms": 0.263, "formation_energy_eV_per_atom": -1.373, "structure_is_from": "the Materials Project"}, {"formula": "PuO2", "space_group": "Fm-3m", "share_of_atoms": 0.158, "formation_energy_eV_per_atom": -3.613, "structure_is_from": "the Materials Project"}], "energy_above_that_mixture_meV_per_atom": 26}, "structure": {"cell": {"a": 6.798, "b": 6.839, "c": 6.986, "alpha": 96.99, "beta": 102.07, "gamma": 100.82}, "sites": [["Bi", "2i", 0.1698, 0.5969, 0.3173], ["Bi", "2i", 0.2871, 0.1406, 0.5823], ["Bi", "2i", 0.4189, 0.6932, 0.856], ["Pu", "1a", 0, 0, 0], ["O", "2i", 0.0128, 0.7297, 0.932], ["O", "2i", 0.0898, 0.9549, 0.313], ["O", "2i", 0.1626, 0.396, 0.5321], ["O", "2i", 0.316, 0.0877, 0.9878], ["O", "2i", 0.4239, 0.5497, 0.1722], ["O", "2i", 0.4444, 0.7794, 0.5544]], "relaxed_in": "r²SCAN+U (U = 1 eV on Pu)", "before_relaxation": {"source": "a calculated one from the Alexandria database", "space_group": "R-3", "cell": {"a": 10.531, "c": 9.629}, "sites": [["Bi", "18f", 0.0423, 0.2416, 0.6523], ["Pu", "3a", 0, 0, 0], ["O", "18f", 0.0337, 0.18, 0.8811], ["O", "18f", 0.037, 0.2053, 0.3903]]}}, "notes_on_the_results": {"notes": ["The lowest orders that were compared lie within 1 meV per magnetic atom of each other, so in this method the crystal would order only below about 10 K, if at all, unless other pairs of spins couple more strongly.", "The crystal's relaxation began in space group R-3 with 19 atoms in the primitive cell, and didn't keep that symmetry.", "Through its 7 O, each Bi shares edges with 8 Bi and 1 Pu, and corners with 2 Bi and 1 Pu. Through its 6 O, Pu shares edges with 6 Bi, and corners with 6 Bi.", "The strongest bonds, judged by their lengths, form a three-dimensional network, which would be layers without the Bi–O bonds of 2.61 Å or more.", "No other structure of this formula was found to lie lower.", "Occupations of the f shells' natural orbitals, out of 1 for each spin, with U = 1 eV on Pu: Pu, majority 0.99 × 2, 0.60, 0.34, 0.31, 0.22, 0.17 and minority 0.43, 0.24, 0.21, 0.15, 0.13, 0.06, 0.00. These 5f orbitals are found without spin–orbit coupling, which would mix them, so the real states are combinations of them.", "The electrons with a U may settle in several states, and this is the lowest that a search found in this cell. The orbitals with a U have less symmetry than the starting structure, and the atoms were free to follow. An order of f orbitals can distort a crystal far more here than it really does.", "The band gap is indirect, from Γ to a point near k = (0.39, 0.25, −0.04). Both edges of the gap belong to the majority spin. The least direct gap within one spin lies at a point near k = (−0.1, 0.15, 0.04). Here k is in the reciprocal axes of the conventional cell."]}, "run_times": {"relaxation_and_ground_state": ["The learned potential PET-OMat, first guess at the structure, which DFT may not use (19 atoms): 10 s on 4 vCPUs (Intel Xeon).", "r²SCAN+U single point, 6 runs (19 atoms): from 65 s (36 k-points, light settings) to 3.9 min (54 k-points, spin-polarised) on 4 vCPUs (Intel Xeon), summing to 15 min.", "r²SCAN+U single point, 19 runs (spin-polarised): from 30 s (19 atoms, 36 k-points) to 6.1 min (19 atoms, 54 k-points) on 16 vCPUs (Intel Xeon), summing to 27 min.", "r²SCAN+U search for the lowest filling of the orbitals, 3 runs (19 atoms, spin-polarised, light settings): from 53 s (12 k-points) to 14 min (3×3×3 k-mesh) on 4 vCPUs (Intel Xeon), summing to 17 min.", "r²SCAN+U relaxation, 6 runs (spin-polarised): from 4.0 min (19 atoms, 144 k-points, 2 steps) to 20 min (19 atoms, 54 k-points, 21 steps) on 16 vCPUs (Intel Xeon), summing to 66 min.", "r²SCAN+U single point with band energies, 5 runs (19 atoms, spin-polarised): from 22 s (3×3×3 k-mesh, bands at 19 k-points) to 4.2 min (144 k-points, bands at 141 k-points) on 16 vCPUs, summing to 11 min.", "r²SCAN+U+SOC single point with band energies (19 atoms, 3×3×3 k-mesh, bands at 19 k-points): 1.9 min on 16 vCPUs (AMD EPYC).", "Together these used 30 vCPU-hours."]}}